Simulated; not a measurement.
{"formula": "NpHfSe4", "space_group": "Imma", "property": "effective masses", "method": {"name": "r²SCAN+rVV10 without spin–orbit coupling or phonons, as the bare bands' conductivity masses, averaged over each edge's carriers at 300 K", "program": "The DFT code and BoltzTraP2 26.3.1", "known_error": "We have no test on magnets or on bands as narrow as its electrons', whose masses depend strongly on the functional, and whose real carriers often hop as small polarons."}, "notes": ["A carrier's mass is the harmonic mean over directions.", "The distance to the next band is the least at one k-point, among the states within 0.1 eV of the edge.", "The masses are averaged over magnetic domains.", "The moments are held in their order, which a real crystal may have lost at 300 K. Another order, even of nearly the same energy, can halve or double a heavy mass.", "In reality an actinide's 5f bands are much changed by spin–orbit coupling and by correlation, which are left out, so the figures for any edge that is made of them are only a rough guide.", "The remaining notes are on the crystal's structure and ground state.", "A partly filled 5f shell has several states in r²SCAN, and a calculation can end in one that is up to 0.1 eV per atom above the lowest, with another gap and another ranking of the magnetic orders.", "The ground state's moments on neptunium are the spins alone, without the orbital moments that spin–orbit coupling brings. The real moments on neptunium, and their order, may be quite different, or they may vanish.", "r²SCAN puts the filled 5f levels of neptunium too high and the empty ones too low, so the real gap may be much wider than r²SCAN's.", "With spin–orbit coupling a gap in r²SCAN+rVV10 is usually too narrow, so it needn't be nearer the real one than the gap without.", "r²SCAN+rVV10 can choose the wrong magnetic order, or give one to a crystal that really has none."], "caution": "The crystal's structure or ground state is in some doubt; see the notes after the results.", "structure": {"cell": {"a": 7.57, "b": 8.287, "c": 11.067}, "sites": [["Np", "4a", 0, 0, 0], ["Hf", "4c", 0.25, 0.25, 0.25], ["Se", "8h", 0, 0.0213, 0.2542], ["Se", "8i", 0.2536, 0.25, 0.0088]], "relaxed_in": "r²SCAN+rVV10", "starting_structure": "a calculated one from the Alexandria database"}, "values": {"electron_mass_mₑ": 6.8, "electron_masses_by_direction_mₑ": {"along b": 4.2, "along c": 7.2, "along a": 15}, "electron_density_of_states_mass_mₑ": 8.1, "effective_density_of_conduction_states_at_300_K_per_cm3": 5.8e+20, "distance_to_the_next_conduction_band_of_its_spin_eV": 0.0, "hole_mass_mₑ": 2.1, "hole_masses_by_direction_mₑ": {"along b": 1.5, "along c": 2.2, "along a": 3.2}, "hole_density_of_states_mass_mₑ": 1.9, "effective_density_of_valence_states_at_300_K_per_cm3": 6.4e+19, "distance_to_the_next_valence_band_of_its_spin_eV": 0.04}, "ground_state": {"method": "r²SCAN+rVV10", "program": "dft", "energy_above_hull_meV_per_atom": 73, "magnetic_order": "antiferromagnetic"}, "notes_on_the_results": {"notes": ["The magnetic cell is twice as large as the crystal's primitive cell. That folds the bands, so the next band can be the same one, brought from another wavevector.", "The remaining notes are on the crystal's structure and ground state.", "The ground state's band edges weren't searched for again with spin–orbit coupling, so its gap with that may be too wide."]}, "run_times": {"this_property": ["r²SCAN+rVV10 single point with band energies, with its SCF unconverged, 5 runs (24 atoms, 64 k-points, spin-polarised): from 5.7 min (bands at 24 k-points) to 30 min (bands at 188 k-points) on 16 vCPUs, summing to 67 min.", "r²SCAN+rVV10 single point with band energies, 5 runs (24 atoms, 64 k-points, spin-polarised): from 9.7 min (bands at 320 k-points) to 18 min (bands at 262 k-points) on 16 vCPUs, summing to 71 min.", "BoltzTraP2, band interpolation and Boltzmann transport (24 atoms, 28 bands, 434 irreducible k-points): 7 s on 4 vCPUs (AMD EPYC).", "Together these used 37 vCPU-hours."]}}